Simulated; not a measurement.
{"formula": "HoAgSe2", "space_group": "I4_1md", "property": "band gap under pressure", "method": {"name": "r²SCAN, from cells of slightly less and more volume with the shape and atoms relaxed, at 0 K", "program": "our DFT code", "known_error": "In our tests of r²SCAN on nine mostly stiff crystals without moments, the gap's dE/d ln V was on average 1.0 eV from the measured one and its dE/dP 7 meV per GPa, though a soft crystal's error per GPa can be many times that; none of those tests used our PAW files with 4f in the core."}, "notes": ["With 4f held in the core, the band edges are those of the other electrons, and the real crystal may have a 4f level between them.", "The remaining notes are on the crystal's structure and ground state.", "A real form can lie above another if it is made at high pressure or temperature. DFT can also misrank two forms, as r²SCAN puts rutile above anatase, and hcp Co above bcc.", "Ho is calculated as trivalent, with its 4f electrons held in the core, so their moment and levels are left out. Its PAW file is pslibrary's, regenerated with an added f projector that was set by agreement with VASP.", "r²SCAN puts Cu's and Ag's filled d levels too high, so such a compound's gap is typically 0.6 to 1.1 eV too narrow, and can close."], "caution": "Some of these results are doubtful; see the notes after them.", "values": {"gap_slope_with_pressure_meV_per_GPa": 5.0, "gap_slope_with_log_volume_eV": -0.28, "least_direct_gap_slope_with_log_volume_eV": null, "hydrostatic_bulk_modulus_GPa": 54.7}, "structure": {"cell": {"a": 5.634, "c": 12.289}, "sites": [["Ag", "4a", 0, 0, 0], ["Ho", "4a", 0, 0, 0.4646], ["Se", "4a", 0, 0, 0.2311], ["Se", "4a", 0, 0, 0.6946]], "relaxed_in": "r²SCAN", "starting_structure": "a calculated one from the Materials Project"}, "ground_state": {"method": "r²SCAN", "program": "our DFT code", "energy_above_hull_meV_per_atom": 35, "band_gap_eV": 0.98, "magnetic_order_without_4f_moments": "none"}, "notes_on_the_results": {"notes": ["With 2% less and more volume (steps of 0.02 in ln V), and the shape and atoms relaxed, the pressure changes by +1.11 and −1.08 GPa, which is a bulk modulus of 54.7 GPa. Each 1% of volume changes a by 0.15% and c by 0.71%.", "The r²SCAN gap changes by +6 meV when squeezed and by −5 meV when stretched, so dE/d ln V is −0.28 eV and dE/dP is 5.0 meV per GPa.", "The least direct gap changes by +124 meV when squeezed and by −100 meV when stretched. Those make no single slope. The squeezed side alone gives a dE/d ln V of −6.22 eV and the stretched side −4.98, and neither counts as a result.", "Its elastic constants didn't settle whether the structure is mechanically stable, and these results are for it with its symmetry kept.", "A slope of under 1 eV in the volume is within the method's error, so even its sign is unsure.", "The remaining notes are on the crystal's structure and ground state.", "The crystal lies 35 meV per atom above another structure of this formula, one built by analogy with a form of HoAgTe₂, in space group P-42_1m."]}, "run_times": {"this_property": ["Our DFT code, r²SCAN relaxation in a fixed cell, 7 runs (8 atoms, 200 k-points): from 29 s (1 step) to 55 s (4 steps) on 4 vCPUs (Intel Xeon), summing to 5.0 min.", "Our DFT code, r²SCAN single point with band energies, 3 runs (8 atoms, 75 k-points, bands at 38 k-points): 20 to 22 s each on 4 vCPUs (Intel Xeon), summing to 62 s.", "Together these used 24 vCPU-minutes."]}}